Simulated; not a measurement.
{"material": "amorphous In₇₄Ga₁₄Zn₁₂ oxide", "family": "amorphous oxide semiconductors", "design": {"base": "In", "second": "Zn", "second_percent": 12, "third": "Ga", "third_percent": 14, "fourth": null, "fourth_percent": 0}, "nominal_atomic_percent": {"Ga": 5.74, "In": 30.33, "O": 59.02, "Zn": 4.92}, "method": "The learned potential PET-MAD-S 1.6 cooled 6 melts of about 100 atoms (starting temperature 3300 to 3600 K) at 73 to 220 K/ps, with its pressure corrected to DFT's, to 45% of their starting temperature, and then to 300 K in a few ps. r²SCAN+rVV10 then relaxed each glass's atoms and volume at 0 K. Springs kept the hot anions from pairing. So fast a quench leaves more disorder than a real glass has, and the composition may really crystallise or unmix. VASP then calculated the cells in r²SCAN+rVV10 at one k-point, without spin. A cell counts as relaxed if no force is over 0.15 eV/Å. A learned potential proposes how the ions follow a strain or a field, and directions in which it slides are pinned. That can leave one cell's modulus a fifth too high. The moduli are Voigt's averages, an upper bound. Neighbours are counted within 1.32 times the cation's usual distance to its three nearest anions, and their means are over the cations. The mean bond length averages each kind of bond's median. The formation energy is from the elements' crystals and molecules, whose runs had their own cutoff and k-meshes, with no correction. The electrons' responses are plain r²SCAN's. ε∞ is from our DFT code, by perturbation theory on a 3×3×3 mesh, with the cells as VASP had relaxed them. The ions' part of κ is VASP's, with Born charges from a finite field at one k-point. The spectrum is VASP's, of independent electrons on a 3×3×3 mesh, with the empty bands raised by HSE06's shift. Tauc's line is fitted where α is 30,000 to 200,000 per cm, and no gap is given where it ends well below the cells' lowest transitions. The index is at 633 nm, from our DFT code's ε∞, with that spectrum's dispersion.", "check_against_measurements": {"summary": "Against measurements on dense films and bulk glasses of oxides and oxynitrides, this method's mean error, and its root-mean-square error in a change, were: density 1% low and 5% (45 cases); Young's modulus 18% low and 21% (29 cases); index 1% high and 3% (34 cases); dielectric constant κ 3% low and 37% (76 cases); Tauc gap 13% low and 23% (31 cases, and 1 with no value). Over amorphous materials of all sorts, they were 1% high and 2% for 50 bond lengths, and 1% high and 13% for 53 coordination numbers. No formation energy or thermal conductivity was compared. Those cases had ε∞ from VASP's finite field at one k-point, so the index and κ with our DFT code's ε∞ haven't been compared with measurements.", "properties": {"density": {"bar": "met", "least_change_taken_as_resolved": "12%"}, "Young's modulus": {"bar": "missed, with an error in a change of 21% (23% among films), against a bar of 11% and 64% for predicting no change", "least_change_taken_as_resolved": "26%"}, "refractive index": {"bar": "missed, with an error in a change of 4.1% among films, against a bar of 3.5% and 19% for predicting no change", "least_change_taken_as_resolved": "7%"}, "dielectric constant κ": {"bar": "missed, with an error in a change of 37% (45% among films), against a bar of 15% and 90% for predicting no change", "least_change_taken_as_resolved": "57%"}, "mean bond length": {"bar": "missed, with an error in a change of 2.7% among films, against a bar of 2% and 22% for predicting no change", "least_change_taken_as_resolved": "4%"}, "mean coordination number": {"bar": "missed, with an error in a change of 13% (15% among films), against a bar of 10% and 69% for predicting no change", "least_change_taken_as_resolved": "17%"}}}, "density_g_per_cm3": {"mean": 6.549, "standard_error": 0.038, "cells": 6}, "youngs_modulus_gpa": {"mean": 105.126, "standard_error": 2.829, "cells": 6}, "refractive_index": {"mean": 2.17, "standard_error": 0.006, "cells": 4}, "static_dielectric_constant": {"mean": 15.552, "standard_error": 0.083, "cells": 4}, "mean_coordination": {"mean": 5.268, "standard_error": 0.055, "cells": 6}, "mean_bond_length_angstrom": {"mean": 2.113, "standard_error": 0.004, "cells": 6}, "formation_energy_ev_per_atom": {"mean": -1.779, "standard_error": 0.006, "cells": 6}, "reuss_lower_bound_on_youngs_modulus_gpa": 93.627, "neighbours": {"Ga": {"O": {"number": 4.441, "median_distance_angstrom": 1.885}}, "In": {"O": {"number": 5.555, "median_distance_angstrom": 2.16}}, "O": {"Ga": {"number": 0.427, "median_distance_angstrom": 1.885}, "In": {"number": 2.856, "median_distance_angstrom": 2.16}, "Zn": {"number": 0.379, "median_distance_angstrom": 2.011}}, "Zn": {"O": {"number": 4.467, "median_distance_angstrom": 2.011}}}, "notes_on_the_results": {"remarks": ["1 of the 6 melts showed Bragg peaks at first, and ended amorphous only when cooled again, faster.", "HSE06's highest filled and lowest empty levels at Γ, which may be a defect's, lie 2.14, 1.89, 2.20, 2.12 eV apart in the cells. It puts the six levels on each side of the gap 1.12 eV further apart, on average, than r²SCAN does.", "No Tauc gap is given, since the fitted line ends below the cells' lowest transitions.", "The cells' own indices are 2.183, 2.153, 2.168, 2.178, and those cells' mean density is 6.576 g/cm³."]}, "run_times": ["r²SCAN response to a field in our DFT code, 4 runs (100 atoms): 28 to 32 s each on one H100."]}